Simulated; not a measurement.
{"formula": "Zr6FeSe2", "space_group": "P-62m", "property": "plasma frequency and Fermi velocity", "method": {"name": "r²SCAN", "program": "The DFT code and BoltzTraP2 26.3.1", "known_error": "In our tests on 28 metals, its plasma frequencies missed the measured ones by 13% in the median and were mostly too high, most of all in the magnets Fe and FeSn, at 1.7 and 2.6 times the measured."}, "notes": ["BoltzTraP2 interpolated the bands from 200 irreducible k-points. The sums over the Fermi surface are at 300 K, without spin–orbit coupling. The plasma frequency is Drude's, unscreened. All electrons are taken to have one mean free path λ, which isn't calculated. Correlations that make electrons heavier are left out.", "These are the figures of the magnetic order that is given, and can change much with that order.", "The remaining notes are on the crystal's structure and ground state.", "r²SCAN can give a metal moments that are too large, or that the real one lacks, and can choose the wrong order."], "caution": "The crystal's structure or ground state is in some doubt; see the notes after the results.", "structure": {"cell": {"a": 7.505, "c": 3.596}, "sites": [["Zr", "3f", 0.4165, 0, 0], ["Zr", "3g", 0.7537, 0, 0.5], ["Fe", "1a", 0, 0, 0], ["Se", "2d", "1/3", "2/3", 0.5]], "relaxed_in": "r²SCAN", "starting_structure": "a calculated one from the Alexandria database"}, "values": {"plasma_frequency_eV": 2.77, "rms_fermi_velocity_1e5_m_per_s": 3.35, "resistivity_times_mean_free_path_1e-16_ohm_m2": 22.7, "lowest_plasma_frequency_eV": 1.55, "highest_plasma_frequency_eV": 4.26, "resistivity_times_mean_free_path_along_best_axis_1e-16_ohm_m2": 10.0, "resistivity_times_mean_free_path_along_worst_axis_1e-16_ohm_m2": 61.8, "spin_polarisation_of_current_percent": 29}, "ground_state": {"method": "r²SCAN", "program": "dft", "energy_above_hull_meV_per_atom": 40, "magnetic_order": "ferromagnetic"}, "notes_on_the_results": {"notes": ["The plasma frequency is 1.55 eV in the ab plane and 4.26 along c, with a root mean square of 2.77.", "The resistivity times λ is 61.8 × 10⁻¹⁶ Ω m² in the ab plane and 10.0 along c, with a harmonic mean of 22.7.", "The mean plasma frequency is 2.22 eV for the majority spin and 1.65 eV for the minority spin, which add in squares. In these sums the two spins have 0.27 and 0.24 states per eV and atom, with root-mean-square velocities of 3.71 and 2.90 × 10⁵ m/s. With one relaxation time, the current's spin polarisation is 29%, in favour of the majority spin.", "The remaining notes are on the crystal's structure and ground state.", "Another structure of this formula, one from the Materials Project in space group Pnnm, lies 29 meV per atom below the crystal.", "A distortion to a lower symmetry shifts atoms by up to 0.04 Å, which is averaged out in the structure that is given."]}, "run_times": {"this_property": ["r²SCAN single point with band energies, 3 runs (9 atoms, 540 k-points, spin-polarised): from 32 s (bands at 78 k-points) to 1.7 min (bands at 320 k-points) on 16 vCPUs (Intel Xeon), summing to 3.2 min.", "BoltzTraP2, band interpolation and Boltzmann transport, 2 runs (9 atoms, 17 bands): 5 s (78 irreducible k-points) and 5 s (200 irreducible k-points) on 4 vCPUs (AMD EPYC).", "Together these used 52 vCPU-minutes."]}}